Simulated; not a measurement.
{"formula": "CaGa2As2", "space_group": "R-3m", "property": "point defect", "of": {"defect": "C on As's site"}, "method": {"name": "HSE06 supercell at one k-point, with the atoms held where r²SCAN left them after a search in PBEsol, and corrected for its size", "program": "VASP 6.6.1, with our DFT code for the band gap and the permittivities, and pydefect 0.10.1 for the correction", "known_error": "Only two deep acceptors' levels were checked, which were 0.06 and 0.13 eV deeper than measured."}, "notes": ["A shallow level's depth isn't the hybrid's own, since the model takes its mass and permittivity from the study in r²SCAN."], "caution": "Some of these results are doubtful; see the notes after them.", "values": {"host_band_gap_eV": 0.4, "stable_charges": [0, -1], "transition_levels": [{"charges": "0/-1", "above_valence_band_eV": 0.0, "below_conduction_band_eV": 0.4, "kind": "shallow acceptor"}]}, "structure": {"cell": {"a": 3.987, "c": 24.966}, "sites": [["Ca", "3a", 0, 0, 0], ["Ga", "6c", 0, 0, 0.4513], ["As", "6c", 0, 0, 0.2564]], "relaxed_in": "r²SCAN", "starting_structure": "a calculated one from the Materials Project"}, "ground_state": {"method": "r²SCAN", "program": "our DFT code", "energy_above_hull_meV_per_atom": 0, "magnetic_order": "none"}, "notes_on_the_results": {"notes": ["Charges from +1 to −1 were calculated, in a supercell of 50 atoms whose images lie 10.3 Å apart. There, at one mean-value k-point, away from Γ, VASP relaxed ten defect structures with PBEsol, and then, with r²SCAN, the best at each charge that the defect held. A relaxation stops, often at its first step in the second functional, once it is predicted to gain under 4 meV more in the first or 8 meV in the second, and that gain is counted. One that runs out of steps may have up to 50 meV left. The size correction (after Kumagai and Oba) uses a static permittivity of 16.5 to 19.5 by axis, from our DFT code's perturbation theory with r²SCAN. That functional gives this crystal a direct gap of only 0.23 eV, so the permittivity is a rough one, from a coarse k-mesh that avoids the points of high symmetry.", "VASP then ran HSE06 on two of the defect's structures and on the perfect cell, with the atoms held. Those are the states that were stable in r²SCAN or might become so, and the hybrid hasn't tested any other charge. The valence-band top is the perfect cell's highest level, moved by r²SCAN's step from its k-point to the true top, and the gap of 0.4 eV is HSE06's by our DFT code.", "As the Fermi level rises through the gap, the defect's charge goes from 0 to −1. (0/−1) is shallow: no deeper state of its hole was found, and a hydrogen-like model with a calculated band mass of 0.13 free-electron masses binds it by under 0.01 eV. No positive state was found to be stable in the gap.", "Counting from the valence-band top, the study from r²SCAN's energies, in the same gap, has (0/−1) shallow, under 0.01 eV from the valence-band top by a hydrogen-like model.", "At a charge of −1, it has 3 Ga at 2.12 Å and 3 Ca at 2.70 Å, where As had 3 Ga at 2.52 Å and 3 Ca at 3.00 Å.", "In HSE06 some of the charge is in a band at a charge of 0, so that state is left out.", "These further numbers aren't settled. A state at a charge of 0 isn't counted, since some of the charge is in a band. If it is counted, then by HSE06's own states, at 0 and −1, (0/−1) lies 0.68 eV inside the valence band. The energy of so spread a hole depends on the cell. At its one k-point, the perfect crystal's highest filled level lies 0.92 eV below the valence-band top, and the hole gains up to 0.11 eV by exchange with itself.", "With so narrow a gap in r²SCAN the bands are far from parabolic, so the band mass is rough, and so is a shallow level's depth. Only the nearest neighbours are listed, so longer bonds may be left out.", "Another form of this crystal is 2 meV per atom lower, so this one may be unstable to a distortion that this supercell can't hold.", "The remaining notes are on the crystal's structure and ground state.", "In r²SCAN, a gap as narrow as this crystal's is often half the real one, or less."]}, "run_times": {"this_property": ["Our DFT code, r²SCAN single point (5 atoms, 100 k-points): 5 s on 4 vCPUs (Intel Xeon 6975P-C).", "Our DFT code, HSE06 single point with band energies, 2 runs (5 atoms, 196 k-points, bands at 3 k-points): 32 to 47 s each on 16 vCPUs (AMD EPYC).", "Our DFT code, r²SCAN single point with band energies (5 atoms, 200 k-points, bands at 4 k-points): 8 s on 4 vCPUs (AMD EPYC 9R45).", "Our DFT code, r²SCAN DFPT permittivity and Born charges with their ground state (5 atoms, 100 k-points): 3.2 min on 4 vCPUs (Intel Xeon 6975P-C).", "Our DFT code, r²SCAN DFPT Γ-point phonons with their ground state (5 atoms, 100 k-points): 12 min on 4 vCPUs (AMD EPYC 7R32).", "pydefect, finite-size charge corrections, 10 runs: 2 to 3 s each on 4 vCPUs, summing to 25 s.", "Its runs, timed or not, include those on the perfect crystal, and the semilocal search for the defect's structures."]}}